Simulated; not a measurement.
{"formula": "Ti2IrAu", "space_group": "P4/mmm", "property": "orbital make-up of the electronic states", "method": {"name": "r²SCAN, with Löwdin's projections of the states", "program": "our DFT code", "known_error": "In our tests on 61 crystals, our DFT code and VASP agreed within 0.05 eV on a centre and 1 point on a share nine times in ten, but another choice of orbitals often changes a share by 10 to 60% of itself, and typically moves a centre by 0.1 eV, or by 0.3 for an early metal's d and 0.7 for a metal's p."}, "notes": ["Our DFT code projects the states on free atoms' orbitals, made orthogonal by Löwdin's method, and our own script averages over energy, so counts and shares are approximate.", "A shell's centre is the mean energy of the middle 80% of its filled states, over all its element's atoms, and its marks are the means around their 10% and 90% points. Its count includes its share of the bonds, so a formally empty shell has one too.", "Energies are from the Fermi level, and states are counted down to −12 eV, or −17 for Ti 3d. A shell may have gaps between its marks, so its centre is a mean and needn't be a level. Weight in a distant band can pull a mark far out, and the centre too.", "Densities of states are of both spins, and are converged to about 5%, except beside narrow peaks and in dips. Those at the Fermi level are averaged over about 0.1 eV, so beside a steep edge they take in its tail.", "The rest of the states lies in shells that aren't named, such as most elements' outer s, or in no orbital, as between the atoms. Most metals' empty p shells aren't projected on, so their neighbours' counts and shares take in part of that weight.", "These states are calculated without spin–orbit coupling, which would split Au 5d and Ir 5d.", "The remaining notes are on the crystal's structure and ground state.", "r²SCAN can give a metal moments that are too large, or that the real one lacks, and can choose the wrong order."], "structure": {"cell": {"a": 2.911, "c": 7.5}, "sites": [["Ti", "2g", 0, 0, 0.2309], ["Ir", "1c", 0.5, 0.5, 0], ["Au", "1d", 0.5, 0.5, 0.5]], "relaxed_in": "r²SCAN", "starting_structure": "a calculated one from the Alexandria database"}, "values": {"filled_shells": {"Ti 3d": {"electrons_per_atom": 2.9, "centre_eV": -2.13, "lower_mark_eV": -5.4, "upper_mark_eV": -0.2}, "Ir 5d": {"electrons_per_atom": 7.9, "centre_eV": -3.56, "lower_mark_eV": -5.2, "upper_mark_eV": -1.8}, "Au 5d": {"electrons_per_atom": 9.6, "centre_eV": -5.34, "lower_mark_eV": -6.5, "upper_mark_eV": -3.6}}, "states_at_the_fermi_level_per_eV_per_atom": 0.85, "mean_states_per_eV_per_atom_in_ranges_from_the_fermi_level": {"−1.5 to 0 eV": 0.72, "−0.3 to 0 eV": 0.84, "0 to 0.3 eV": 0.77, "0 to 1.5 eV": 1.01}, "shares_at_the_fermi_level_percent": {"Ti 3d": 71, "Ir 5d": 8, "Au 5d": 4, "the rest": 17}, "states_at_the_fermi_level_per_eV_per_atom_of_its_element": {"Ti 3d": 1.22, "Ir 5d": 0.26, "Au 5d": 0.13}}, "ground_state": {"method": "r²SCAN", "program": "our DFT code", "energy_above_hull_meV_per_atom": 32, "magnetic_order": "antiferromagnetic"}, "notes_on_the_results": {"notes": ["Within 1.5 eV of the Fermi level the density of states, per eV and atom and averaged over about 0.1 eV, is highest (1.61) at +1.45 eV. Within 1.5 eV of the Fermi level it is lowest (0.55) at −0.90 eV."]}, "run_times": {"this_property": ["Our DFT code, r²SCAN single point with density of states (8 atoms, 432 k-points, 2,420-point k-mesh for the density of states, spin-polarised): 36 s on 16 vCPUs (AMD EPYC)."]}}